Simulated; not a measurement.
{"formula": "Nb3Ir4Zn", "space_group": "P4/mmm", "property": "Bader charges", "method": {"name": "r²SCAN, with Bader's analysis of the density", "program": "our DFT code", "known_error": "In our tests on over 100 crystals, our DFT code's and VASP's mean charges of an element differed by 0.01 e in the median, and by about 0.3 e at most, in perchlorates, where our DFT code's match a calculation with all the electrons."}, "notes": ["Sites are numbered by element in the order of the structure's list, and are given only where an element's atoms differ by 0.05 e or more.", "A Bader charge is not an oxidation state: in a salt it's usually smaller, and in an alloy it also counts how the atoms share the space.", "Our own script averages the atoms' charges, and gives any maximum of the density on a bond between two like atoms of a non-metal or metalloid to those atoms.", "Electrons between the atoms, as in an electride, count as an atom's unless the density has a maximum there.", "The values leave out spin–orbit coupling."], "structure": {"cell": {"a": 2.89, "c": 14.673}, "sites": [["Nb", "1a", 0, 0, 0], ["Nb", "2g", 0, 0, 0.2616], ["Ir", "2h", 0.5, 0.5, 0.1298], ["Ir", "2h", 0.5, 0.5, 0.3861], ["Zn", "1b", 0, 0, 0.5]], "relaxed_in": "r²SCAN", "starting_structure": "a calculated one from the Alexandria database"}, "values": {"mean_charges_e": {"Nb": 1.29, "Ir": -1.1, "Zn": 0.54}, "charges_of_unlike_sites_e": {"Nb1": 1.25, "Nb2": 1.32, "Ir1": -1.24, "Ir2": -0.97}, "mean_basin_volumes_Å3": {"Nb": 12.5, "Ir": 18.8, "Zn": 10.0}}, "ground_state": {"method": "r²SCAN", "program": "our DFT code", "energy_above_hull_meV_per_atom": 59, "magnetic_order": "none"}, "run_times": {"this_property": ["Our DFT code, r²SCAN single point with Bader charges (8 atoms, 864 k-points): 25 s on 4 vCPUs (AMD EPYC)."]}}